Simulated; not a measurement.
{"formula": "C10H10F4N3NbO", "space_group": "Cc", "property": "electric field gradients and quadrupole couplings", "method": {"name": "r²SCAN+rVV10", "program": "dft", "known_error": "In our tests on 74 crystals, 83 quadrupole couplings of various elements lay typically 10% from the measured ones, and within 25% four times in five, though small ones can be far off."}, "notes": ["The gradients are for atoms at rest. Vzz is the tensor's principal value of largest size. A coupling is the size of eQVzz/h, for the isotope's tabulated quadrupole moment Q (Stone, IAEA, INDC(NDS)-0833, 2021). A site's number counts its element's sites in the structure's order.", "Our tests had no ²H, and no ¹⁴N in a molecule. Where water or a CH₃, NH₃ or NH₄ group turns, a measured coupling is an average, and can be far smaller.", "The remaining notes are on the crystal's structure and ground state.", "The gap in r²SCAN+rVV10 is typically 20 to 30% too narrow, by our tests."], "caution": "Some of these results are doubtful; see the notes after them.", "structure": {"cell": {"a": 20.163, "b": 3.96, "c": 14.921, "beta": 108.6}, "sites": [["Nb", "4a", -0.0051, 0.1865, -0.0076], ["C", "4a", 0.101, 0.3873, 0.3101], ["C", "4a", 0.1161, 0.4246, 0.7413], ["C", "4a", 0.1554, 0.2746, 0.3884], ["C", "4a", 0.1864, 0.3555, 0.7535], ["C", "4a", 0.2233, 0.3501, 0.3929], ["C", "4a", 0.2664, 0.0663, 0.6836], ["C", "4a", 0.2746, 0.1288, 0.1093], ["C", "4a", 0.3412, 0.2119, 0.1099], ["C", "4a", 0.3895, 0.0806, 0.7556], ["C", "4a", 0.3998, 0.1081, 0.1843], ["O", "4a", 0.4955, 0.137, -0.0073], ["N", "4a", 0.2024, 0.1621, 0.6855], ["N", "4a", 0.2391, 0.4676, 0.8267], ["N", "4a", 0.3243, 0.1627, 0.754], ["H", "4a", 0.0475, 0.323, 0.3032], ["H", "4a", 0.0754, 0.33, 0.6799], ["H", "4a", 0.1442, 0.1249, 0.4425], ["H", "4a", 0.1608, 0.0689, 0.6321], ["H", "4a", 0.2283, 0.2092, 0.0532], ["H", "4a", 0.268, 0.2602, 0.4501], ["H", "4a", 0.3141, 0.308, 0.8067], ["H", "4a", 0.3486, 0.3592, 0.0524], ["H", "4a", 0.4312, 0.1765, 0.8153], ["H", "4a", 0.4519, 0.1768, 0.186], ["F", "4a", 0.0053, 0.1213, 0.8701], ["F", "4a", 0.0969, 0.1355, 0.046], ["F", "4a", 0.3954, 0.374, 0.4367], ["F", "4a", 0.4893, 0.38, 0.6171]], "relaxed_in": "r²SCAN+rVV10", "starting_structure": "a measured one from the Crystallography Open Database"}, "values": {"sites": {"Nb": {"Vzz_1e21_V_per_m2": 5.02, "asymmetry": 0.8, "Vzz_axis": "towards a neighbouring F", "isotope": "93Nb", "quadrupole_coupling_size_MHz": 38.9, "highest_NQR_line_MHz": 6.13}, "C1": {"Vzz_1e21_V_per_m2": 4.17, "asymmetry": 0.07}, "C2": {"Vzz_1e21_V_per_m2": 2.36, "asymmetry": 0.43}, "C3": {"Vzz_1e21_V_per_m2": 2.73, "asymmetry": 0.01}, "C4": {"Vzz_1e21_V_per_m2": -2.5, "asymmetry": 0.25}, "C5": {"Vzz_1e21_V_per_m2": 2.88, "asymmetry": 0.83}, "C6": {"Vzz_1e21_V_per_m2": -2.42, "asymmetry": 0.45}, "C7": {"Vzz_1e21_V_per_m2": 1.92, "asymmetry": 0.65}, "C8": {"Vzz_1e21_V_per_m2": 4.23, "asymmetry": 0.05}, "C9": {"Vzz_1e21_V_per_m2": -3.68, "asymmetry": 0.65}, "C10": {"Vzz_1e21_V_per_m2": 2.74, "asymmetry": 0.28}, "O": {"Vzz_1e21_V_per_m2": -0.87, "asymmetry": 0.68, "isotope": "17O", "quadrupole_coupling_size_MHz": 0.538, "highest_NQR_line_MHz": 0.15}, "N1": {"Vzz_1e21_V_per_m2": -7.29, "asymmetry": 0.51, "isotope": "14N", "quadrupole_coupling_size_MHz": 3.6, "highest_NQR_line_MHz": 3.16}, "N2": {"Vzz_1e21_V_per_m2": -8.12, "asymmetry": 0.06, "isotope": "14N", "quadrupole_coupling_size_MHz": 4.01, "highest_NQR_line_MHz": 3.07}, "N3": {"Vzz_1e21_V_per_m2": 3.53, "asymmetry": 0.42, "isotope": "14N", "quadrupole_coupling_size_MHz": 1.74, "highest_NQR_line_MHz": 1.49}, "H1": {"Vzz_1e21_V_per_m2": 2.89, "asymmetry": 0.04, "isotope": "2H", "quadrupole_coupling_size_MHz": 0.2, "highest_NQR_line_MHz": 0.152}, "H2": {"Vzz_1e21_V_per_m2": 2.82, "asymmetry": 0.09, "isotope": "2H", "quadrupole_coupling_size_MHz": 0.195, "highest_NQR_line_MHz": 0.15}, "H3": {"Vzz_1e21_V_per_m2": 2.85, "asymmetry": 0.07, "isotope": "2H", "quadrupole_coupling_size_MHz": 0.197, "highest_NQR_line_MHz": 0.151}, "H4": {"Vzz_1e21_V_per_m2": 2.88, "asymmetry": 0.24, "isotope": "2H", "quadrupole_coupling_size_MHz": 0.199, "highest_NQR_line_MHz": 0.161}, "H5": {"Vzz_1e21_V_per_m2": 2.81, "asymmetry": 0.08, "isotope": "2H", "quadrupole_coupling_size_MHz": 0.195, "highest_NQR_line_MHz": 0.15}, "H6": {"Vzz_1e21_V_per_m2": 2.81, "asymmetry": 0.06, "isotope": "2H", "quadrupole_coupling_size_MHz": 0.194, "highest_NQR_line_MHz": 0.149}, "H7": {"Vzz_1e21_V_per_m2": 2.29, "asymmetry": 0.14, "isotope": "2H", "quadrupole_coupling_size_MHz": 0.158, "highest_NQR_line_MHz": 0.124}, "H8": {"Vzz_1e21_V_per_m2": 2.75, "asymmetry": 0.04, "isotope": "2H", "quadrupole_coupling_size_MHz": 0.19, "highest_NQR_line_MHz": 0.144}, "H9": {"Vzz_1e21_V_per_m2": 2.76, "asymmetry": 0.09, "isotope": "2H", "quadrupole_coupling_size_MHz": 0.191, "highest_NQR_line_MHz": 0.147}, "H10": {"Vzz_1e21_V_per_m2": 2.9, "asymmetry": 0.07, "isotope": "2H", "quadrupole_coupling_size_MHz": 0.2, "highest_NQR_line_MHz": 0.154}, "F1": {"Vzz_1e21_V_per_m2": 4.21, "asymmetry": 0.41}, "F2": {"Vzz_1e21_V_per_m2": 5.7, "asymmetry": 0.26}, "F3": {"Vzz_1e21_V_per_m2": 4.3, "asymmetry": 0.53}, "F4": {"Vzz_1e21_V_per_m2": 4.07, "asymmetry": 0.61}}}, "ground_state": {"method": "r²SCAN+rVV10", "program": "dft", "energy_above_hull_meV_per_atom": 167, "magnetic_order": "none"}, "notes_on_the_results": {"notes": ["By Löwdin's projections, Nb's d orbitals hold 2.82 electrons, and dxy + dx²−y² − (dxz + dyz)/2 − dz² is +0.14, with z along the axis of Vzz. These counts move charge from anions to cations, so they compare only between sites with like neighbours, and to about 0.03 electron. A positive imbalance makes Vzz more positive, but uneven p orbitals, which aren't counted, often outweigh it.", "Where the asymmetry is near 1, Vzz's sign and axis say little.", "The remaining notes are on the crystal's structure and ground state.", "Its volume ends 6% smaller than in the measured structure from which it began. The calculation leaves out thermal and zero-point expansion."]}, "run_times": {"this_property": ["r²SCAN+rVV10 single point with electric field gradients (58 atoms, 80 k-points): 40 s on 16 vCPUs (AMD EPYC).", "r²SCAN+rVV10 single point (58 atoms, 80 k-points): 61 s on 16 vCPUs (AMD EPYC).", "Together these used 27 vCPU-minutes."]}}